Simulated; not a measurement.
{"formula": "Ca9Sn3N2", "space_group": "P-3m1", "property": "band gap", "method": {"name": "HSE06, without phonons or spin–orbit coupling", "program": "dft", "known_error": "In our tests HSE06 left no gap in two magnets that are measured to have one of about 1 eV or more."}, "notes": ["The calculation keeps the crystal's symmetry, so it could miss a gap that needs orbitals or charges to order, or atoms to pair.", "The remaining notes are on the crystal's structure and ground state.", "r²SCAN can give a metal moments that are too large, or that the real one lacks, and can choose the wrong order."], "structure": {"cell": {"a": 6.966, "c": 8.562}, "sites": [["Ca", "3e", 0.5, 0, 0], ["Ca", "6i", 0.1751, 0.8249, 0.3203], ["Sn", "1a", 0, 0, 0], ["Sn", "2d", "1/3", "2/3", 0.661], ["N", "2d", "1/3", "2/3", 0.1667]], "relaxed_in": "r²SCAN", "starting_structure": "a calculated one from the Alexandria database"}, "values": {"band_gap_eV": 0.0}, "ground_state": {"method": "r²SCAN", "program": "dft", "energy_above_hull_meV_per_atom": 0, "band_gap_eV": 0.0, "band_gap_with_spin_orbit_eV": 0.0, "magnetic_order": "ferromagnetic"}, "notes_on_the_results": {"notes": ["Neither spin has a gap at the Fermi level in HSE06."]}, "run_times": {"this_property": ["HSE06 single point with band energies (14 atoms, 4×4×4 k-mesh, bands at 9 k-points, spin-polarised): 7.4 min on 16 vCPUs (AMD EPYC)."]}}